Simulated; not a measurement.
{"formula": "Ta12W", "space_group": "R-3m", "property": "relaxed structure and formation energy", "method": {"name": "r²SCAN", "program": "dft", "known_error": "On alloys and other crystals with few anions or none in our tests, it missed measured formation enthalpies by 0.05 eV per atom and volumes by 1.5% on average. Its competing phases and elements may have used any of our builds. Put on one zero, their energies agreed within 0.13 meV per atom in nine of ten, but about one magnetic run in fifty ended in another state."}, "notes": ["A learned potential took the relaxation's first steps, and DFT finished it. No distortion of lower symmetry was looked for, except any that an order of spins or orbitals brings, so the crystal may be unstable against one.", "The values with spin–orbit coupling rest on a further run, with no atom moved. All the others leave it out.", "The hull is built from a list of measured and predicted phases of these elements, in the same method. Most of those were relaxed by a learned potential and then loosely by DFT, which in a few left the potential's cell as it was.", "In our tests the cohesive energies of 22 transition metals missed by 0.4 eV per atom on average, and a compound carries its elements' errors in proportion.", "The states at the Fermi level are averaged over about 0.1 eV.", "A label such as Ta1 counts that element's sites, in the structure's order.", "The formation energy is relative to bcc Ta and bcc W.", "Our list of phases has no other structure of this formula, so none was compared."], "values": {"formation_energy_eV_per_atom": 0.074, "energy_above_hull_meV_per_atom": 100, "cohesive_energy_eV_per_atom": 7.88, "band_gap_eV": 0.0, "states_at_fermi_level_per_eV_per_atom": 0.57, "unenhanced_sommerfeld_coefficient_mJ_per_K2_per_mol_of_atoms": 1.35, "density_g_per_cm3": 16.29, "volume_Å3_per_atom": 18.47, "magnetic_order": "none", "formation_energy_with_spin_orbit_eV_per_atom": 0.073, "band_gap_with_spin_orbit_eV": 0.0, "states_at_fermi_level_with_spin_orbit_per_eV_per_atom": 0.59, "dimensions_of_bonding": 3, "is_polar": false, "nearest_neighbours_Å": {"Ta–Ta": 2.55, "Ta–W": 2.67}, "neighbours": {"Ta1": "15 Ta at 2.98 to 3.39 Å", "Ta2": "13 Ta at 2.91 to 3.31 Å and 3 W at 3.18 Å", "Ta3": "14 Ta (1 at 2.55, 7 at 2.91 to 3.00 and 6 at 3.37 to 3.39 Å)", "Ta4": "1 W at 2.67 Å and 11 Ta at 2.69 to 3.16 Å [icosahedron]", "W": "12 Ta (6 at 2.67 and 6 at 3.18 Å) [icosahedron]"}, "lowest_mixture_of_other_formulas": [{"formula": "Ta", "space_group": "P-42_1m", "share_of_atoms": 0.692, "formation_energy_eV_per_atom": -0.01, "lies_below_the_elements_reference": true, "structure_is_from": "the Materials Project"}, {"formula": "Ta3W", "space_group": "Immm", "share_of_atoms": 0.308, "formation_energy_eV_per_atom": -0.064, "structure_is_from": "Alexandria"}], "energy_above_that_mixture_meV_per_atom": 100}, "structure": {"cell": {"a": 5.421, "c": 28.303}, "sites": [["Ta", "6c", 0, 0, 0.1677], ["Ta", "6c", 0, 0, 0.3522], ["Ta", "6c", 0, 0, 0.455], ["Ta", "18h", 0.1655, 0.8345, 0.7427], ["W", "3a", 0, 0, 0]], "relaxed_in": "r²SCAN", "before_relaxation": {"source": "a calculated one from the Open Quantum Materials Database", "space_group": "R-3m", "cell": {"a": 5.437, "c": 28.391}, "sites": [["Ta", "6c", 0, 0, 0.1678], ["Ta", "6c", 0, 0, 0.3519], ["Ta", "6c", 0, 0, 0.4547], ["Ta", "18h", 0.1654, 0.8346, 0.7429], ["W", "3a", 0, 0, 0]]}}, "notes_on_the_results": {"notes": ["No lower state came from starting with parallel or opposed spins."]}, "run_times": {"relaxation_and_ground_state": ["The learned potential PET-MAD, first guess at the structure, which DFT may not use (13 atoms): 8 s on 4 vCPUs (AMD EPYC).", "r²SCAN single point, 8 runs (13 atoms): from 13 s (196 k-points, light settings) to 51 s (196 k-points, spin-polarised, light settings) on 4 vCPUs (Intel Xeon), summing to 4.5 min.", "r²SCAN single point, 4 runs (26 atoms, spin-polarised, light settings): from 29 s (98 k-points) to 83 s (100 k-points) on 16 vCPUs (Intel Xeon), summing to 4.0 min.", "r²SCAN relaxation, 2 runs (13 atoms): 11 s (196 k-points, 6 steps) and 15 s (400 k-points, 5 steps) on 16 vCPUs (Intel Xeon).", "r²SCAN single point with band energies (13 atoms, 242 k-points, bands at 98 k-points): 16 s on 16 vCPUs (Intel Xeon).", "r²SCAN single point with density of states (13 atoms, 81 k-points, 648-point k-mesh for the density of states): 10 s on 16 vCPUs (Intel Xeon).", "r²SCAN+SOC single point with density of states (13 atoms, 81 k-points, 648-point k-mesh for the density of states): 34 s on 16 vCPUs (Intel Xeon).", "Together these used 1.8 vCPU-hours."]}}